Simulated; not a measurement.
{"formula": "Hf4AlAs", "space_group": "I422", "property": "relaxed structure and formation energy", "method": {"name": "r²SCAN", "program": "dft", "known_error": "On alloys and other crystals with few anions or none in our tests, it missed measured formation enthalpies by 0.05 eV per atom and volumes by 1.5% on average. Its competing phases and elements may have used one too. Put on one zero, their energies agreed within 0.13 meV per atom in nine of ten, but about one magnetic run in fifty ended in another state."}, "notes": ["A learned potential took the relaxation's first steps, and DFT finished it. No distortion of lower symmetry was looked for, except any that an order of spins or orbitals brings, so the crystal may be unstable against one.", "The values with spin–orbit coupling rest on a further run, with no atom moved. All the others leave it out.", "The hull is built from a list of measured and predicted phases of these elements, in the same method. Most of those were relaxed by a learned potential and then loosely by DFT, which in a few left the potential's cell as it was.", "In our tests the cohesive energies of 22 transition metals missed by 0.4 eV per atom on average, and a compound carries its elements' errors in proportion.", "The states at the Fermi level are averaged over about 0.1 eV.", "The formation energy is relative to hcp Hf, fcc Al and black As (not its usual form).", "Our list of phases has no other structure of this formula, so none was compared."], "values": {"formation_energy_eV_per_atom": -0.68, "energy_above_hull_meV_per_atom": 0, "cohesive_energy_eV_per_atom": 6.0, "band_gap_eV": 0.0, "states_at_fermi_level_per_eV_per_atom": 0.33, "unenhanced_sommerfeld_coefficient_mJ_per_K2_per_mol_of_atoms": 0.78, "density_g_per_cm3": 11.64, "volume_Å3_per_atom": 19.39, "magnetic_order": "none", "formation_energy_with_spin_orbit_eV_per_atom": -0.681, "band_gap_with_spin_orbit_eV": 0.0, "states_at_fermi_level_with_spin_orbit_per_eV_per_atom": 0.33, "dimensions_of_bonding": 3, "is_polar": false, "nearest_neighbours_Å": {"Al–As": 2.62, "Hf–Al": 2.84}, "neighbours": {"Hf": "2 Al at 2.84 Å, 2 As at 2.84 Å and 11 Hf at 2.90 to 3.57 Å", "Al": "2 As at 2.62 Å and 8 Hf at 2.84 Å", "As": "2 Al at 2.62 Å and 8 Hf at 2.84 Å"}, "lowest_mixture_of_other_formulas": [{"formula": "Hf3As", "space_group": "C2/c", "share_of_atoms": 0.444, "formation_energy_eV_per_atom": -0.719, "structure_is_from": "the Materials Project"}, {"formula": "Hf4Al3", "space_group": "P6/mmm", "share_of_atoms": 0.389, "formation_energy_eV_per_atom": -0.446, "structure_is_from": "the Materials Project"}, {"formula": "Hf2As", "space_group": "Pnnm", "share_of_atoms": 0.167, "formation_energy_eV_per_atom": -0.904, "structure_is_from": "the Materials Project"}], "energy_above_that_mixture_meV_per_atom": -36}, "structure": {"cell": {"a": 6.658, "c": 5.25}, "sites": [["Hf", "8j", 0.1537, 0.6537, 0.25], ["Al", "2a", 0, 0, 0], ["As", "2b", 0, 0, 0.5]], "relaxed_in": "r²SCAN", "before_relaxation": {"source": "a calculated one, made by putting other elements into a structure from the Materials Project or the Crystallography Open Database and relaxing it with the learned potential PET-OMat", "space_group": "I422", "cell": {"a": 6.678, "c": 5.296}, "sites": [["Hf", "8j", 0.1536, 0.6536, 0.25], ["Al", "2a", 0, 0, 0], ["As", "2b", 0, 0, 0.5]]}}, "notes_on_the_results": {"notes": ["The relaxed crystal is itself among the listed phases, one built by analogy with a form of Hf₄AlSi.", "No lower state came from starting with parallel spins."]}, "run_times": {"relaxation_and_ground_state": ["The learned potential PET-MAD, first guess at the structure, which DFT may not use (6 atoms): 16 s on 4 vCPUs (Intel Xeon).", "r²SCAN single point, 5 runs (6 atoms): from 7 s (7×7×7 k-mesh, light settings) to 23 s (768 k-points) on 4 vCPUs, summing to 69 s.", "r²SCAN relaxation, 2 runs (6 atoms): 17 s (7×7×7 k-mesh, 6 steps) and 27 s (768 k-points, 3 steps) on 4 vCPUs (Intel Xeon 6975P-C).", "r²SCAN single point with band energies (6 atoms, 360 k-points, bands at 216 k-points): 46 s on 4 vCPUs (Intel Xeon Platinum 8375C).", "r²SCAN single point with density of states (6 atoms, 6×6×6 k-mesh, 12×12×12 k-mesh for the density of states): 22 s on 4 vCPUs (Intel Xeon 6975P-C).", "r²SCAN+SOC single point with density of states (6 atoms, 6×6×6 k-mesh, 12×12×12 k-mesh for the density of states): 89 s on 4 vCPUs (Intel Xeon 6975P-C).", "Together these used 19 vCPU-minutes."]}}